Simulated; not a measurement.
{"formula": "Ag2ZnF5", "space_group": "Cc", "property": "phonon spectrum", "method": {"name": "harmonic phonons by finite displacements in r²SCAN", "program": "Our DFT code for the forces and phonopy 4.13 for the dynamical matrices, with our own scripts for the force constants, their interpolation and the sums", "known_error": "In our tests of r²SCAN, 11 of 136 crystals with a measured structure had an imaginary mode, and in 7 crystals whose lowest mode was at 20i to 73i cm⁻¹, VASP's lay within 9 cm⁻¹ of it. Those tests had phonopy's usual interpolation, and not this one, which hasn't been tested against measurement. It's least sure for the softest sound waves, which it can make too stiff or too soft, above all in layers, chains or molecules."}, "notes": ["The force constants are from frozen waves at 6 distinct wavevectors, on a superlattice that is at least 10 Å across.", "The LO–TO splitting is from Born charges and ε∞ found by perturbation theory in our DFT code with PBEsol+U, on the crystal as relaxed in PBEsol+U, with a U of 5 eV on Ag, so the longitudinal modes and the highest frequency are less sure than the rest.", "The optical frequencies at Γ are without the shift of the longitudinal modes.", "The zone's boundary is listed only where a wave doubles the cell.", "A negative frequency is an imaginary one.", "Wavevectors q are in the reciprocal axes of the conventional cell.", "The remaining notes are on the crystal's structure and ground state.", "r²SCAN can choose the wrong magnetic order, or give one to a crystal that really has none."], "caution": "Some of these results are doubtful; see the notes after them.", "structure": {"cell": {"a": 11.862, "b": 5.494, "c": 7.433, "beta": 116.28}, "sites": [["Ag", "4a", 0, 0.0047, 0], ["Ag", "4a", 0.18, 0.4784, 0.8236], ["Zn", "4a", 0.3155, 0.0116, 0.1145], ["F", "4a", 0.1269, 0.1952, 0.4358], ["F", "4a", 0.1946, 0.2744, 0.0996], ["F", "4a", 0.2946, 0.131, 0.845], ["F", "4a", 0.3782, 0.3048, 0.5863], ["F", "4a", 0.4706, 0.2189, 0.2335]], "relaxed_in": "r²SCAN", "starting_structure": "a calculated one from the Alexandria database"}, "values": {"has_imaginary_modes": true, "most_imaginary_frequency_cm-1": -38, "most_imaginary_at": "Γ", "highest_frequency_cm-1": 518, "optical_frequencies_at_gamma_cm-1": [-38, 54, 55, 63, 68, 82, 83, 92, 93, 102, 105, 106, 111, 123, 128, 132, 135, 150, 150, 173, 175, 176, 188, 193, 200, 204, 204, 214, 228, 251, 252, 266, 270, 278, 285, 304, 327, 344, 382, 411, 413, 435, 439, 494, 506], "highest_longitudinal_frequency_at_gamma_cm-1": 518, "frequencies_at_zone_boundary_cm-1": {"q = (1/2, 1/2, 1/2)": [23, 37, 44, 52, 57, 59, 64, 73, 74, 80, 84, 91, 98, 110, 117, 121, 128, 135, 136, 141, 149, 156, 165, 170, 181, 183, 197, 204, 211, 214, 220, 235, 239, 248, 268, 275, 298, 300, 314, 344, 348, 353, 396, 405, 438, 444, 506, 514], "q = (1/2, 1/2, 0)": [25, 32, 44, 47, 53, 56, 59, 71, 73, 79, 85, 90, 102, 108, 111, 121, 125, 133, 135, 141, 149, 153, 157, 170, 180, 182, 183, 204, 213, 220, 224, 236, 241, 246, 270, 276, 292, 303, 314, 327, 346, 388, 394, 411, 435, 441, 502, 513], "q = (1, 0, 0)": [25, 37, 42, 46, 48, 56, 61, 69, 69, 74, 83, 94, 98, 103, 112, 113, 122, 134, 139, 153, 154, 165, 168, 176, 178, 189, 195, 204, 206, 214, 224, 234, 236, 243, 261, 276, 285, 306, 321, 330, 337, 382, 396, 404, 436, 445, 514, 517], "q = (1, 0, 1/2)": [30, 30, 41, 41, 50, 50, 55, 55, 74, 74, 99, 99, 111, 111, 122, 122, 138, 138, 142, 142, 154, 154, 170, 170, 192, 192, 196, 196, 206, 206, 219, 219, 235, 235, 260, 260, 291, 291, 338, 338, 356, 356, 390, 390, 447, 447, 516, 516], "q = (0, 0, 1/2)": [32, 32, 39, 39, 52, 52, 67, 67, 84, 84, 97, 97, 106, 106, 118, 118, 128, 128, 144, 144, 157, 157, 174, 174, 187, 187, 197, 197, 204, 204, 214, 214, 244, 244, 268, 268, 282, 282, 334, 334, 358, 358, 412, 412, 441, 441, 504, 504]}, "dispersion_cm-1": {"(ζ, 0, 0)": {"ζ = 0": [-38, 0, 0, 0, 55, 55, 67, 68, 82, 85, 92, 95, 102, 105, 108, 120, 123, 131, 135, 148, 150, 155, 173, 176, 185, 189, 193, 203, 204, 214, 228, 233, 252, 254, 266, 270, 285, 292, 304, 327, 349, 388, 413, 417, 439, 439, 506, 509], "ζ = 1/2*": [16, 26, 27, 45, 50, 56, 57, 65, 80, 80, 90, 91, 99, 107, 114, 117, 125, 128, 137, 145, 154, 157, 164, 182, 183, 191, 199, 201, 206, 219, 223, 228, 246, 252, 265, 271, 286, 304, 306, 332, 341, 393, 394, 409, 436, 442, 512, 513], "ζ = 1": [25, 37, 42, 46, 48, 56, 61, 69, 69, 74, 83, 94, 98, 103, 112, 113, 122, 134, 139, 153, 154, 165, 168, 176, 178, 189, 195, 204, 206, 214, 224, 234, 236, 243, 261, 276, 285, 306, 321, 330, 337, 382, 396, 404, 436, 445, 514, 517]}, "(0, ζ, 0)": {"ζ = 0": [-38, 0, 0, 0, 54, 55, 63, 69, 82, 83, 92, 93, 102, 106, 111, 111, 124, 128, 132, 135, 150, 152, 175, 176, 178, 188, 193, 200, 204, 211, 215, 235, 251, 253, 266, 272, 278, 288, 324, 328, 344, 382, 411, 415, 435, 456, 494, 518], "ζ = 1/2*": [26, 39, 41, 52, 55, 56, 59, 67, 71, 81, 85, 88, 97, 108, 114, 119, 126, 132, 138, 141, 147, 155, 161, 169, 177, 184, 186, 201, 214, 219, 228, 234, 244, 253, 260, 279, 297, 301, 313, 331, 340, 389, 398, 404, 433, 440, 505, 511], "ζ = 1": [25, 37, 42, 46, 48, 56, 61, 69, 69, 74, 83, 94, 98, 103, 112, 113, 122, 134, 139, 153, 154, 165, 168, 176, 178, 189, 195, 204, 206, 214, 224, 234, 236, 243, 261, 276, 285, 306, 321, 330, 337, 382, 396, 404, 436, 445, 514, 517]}, "(0, 0, ζ)": {"ζ = 0": [-38, 0, 0, 0, 55, 55, 67, 68, 82, 85, 92, 97, 103, 105, 108, 114, 123, 131, 134, 144, 150, 150, 173, 176, 179, 193, 200, 203, 204, 214, 217, 228, 251, 252, 268, 270, 285, 303, 304, 327, 344, 394, 411, 413, 439, 451, 494, 506], "ζ = 1/4*": [11, 21, 31, 42, 50, 54, 66, 70, 80, 80, 94, 95, 104, 106, 113, 120, 124, 132, 136, 144, 151, 163, 167, 175, 176, 194, 196, 204, 207, 209, 212, 224, 248, 248, 268, 269, 278, 296, 322, 332, 342, 384, 410, 413, 439, 445, 499, 505], "ζ = 1/2": [32, 32, 39, 39, 52, 52, 67, 67, 84, 84, 97, 97, 106, 106, 118, 118, 128, 128, 144, 144, 157, 157, 174, 174, 187, 187, 197, 197, 204, 204, 214, 214, 244, 244, 268, 268, 282, 282, 334, 334, 358, 358, 412, 412, 441, 441, 504, 504]}}, "density_of_states": {"bin_width_cm-1": 40, "percent_of_modes": [5, 14, 13, 13, 11, 11, 7, 5, 5, 4, 4, 2, 4], "percent_imaginary": 0.2}, "mean_frequency_cm-1": null, "zero_point_energy_meV_per_atom": null, "vibrational_entropy_J_per_K_mol_atoms": null, "isochoric_heat_capacity_J_per_K_mol_atoms": null}, "ground_state": {"method": "r²SCAN", "program": "our DFT code", "energy_above_hull_meV_per_atom": 39, "magnetic_order": "ferromagnetic", "kind_of_order_is_decided_in_this_method": false}, "notes_on_the_results": {"notes": ["For the interpolation, each force constant, apart from the dipoles' part, which is summed by Ewald's method, is shared among its pair's periodic images, with weights that fall as the seventh power of their distance, and the shares are then adjusted to meet Born and Huang's conditions of rotational invariance and zero stress. That leaves the modes at the superlattice's own wavevectors as they were calculated.", "There are imaginary modes at 1 of the 6 wavevectors that were calculated. The lowest calculated mode is 38i cm⁻¹ at Γ. It has 59% of its kinetic energy on F and 40% on Ag. F moves furthest. So the crystal would distort at 0 K, unless zero-point motion prevents it. Heat can make such a structure stable, which harmonic phonons can't show.", "The sums over the modes don't count as values, since they need every mode to be real. With every imaginary mode, which is 0.2% of all, taken as a real one of the same size, the sums over the zone give a mean frequency of 202 cm⁻¹, a zero-point energy of 37.5 meV per atom, and at 298 K an entropy of 33.0 and a heat capacity of 22.5 J/(K·mol of atoms). The lowest gap in the spectrum runs from 417 to 433 cm⁻¹.", "The forces are those of its calculated ferromagnetic order at 0 K.", "The dispersion's lines are in the reciprocal axes of the conventional cell, and run from Γ up to the wave that doubles the primitive cell. A point with * is interpolated, which is least sure for the lowest branches, and can make a real mode imaginary, or an imaginary one real. At ζ = 0 the longitudinal modes have their shift for that direction.", "The remaining notes are on the crystal's structure and ground state.", "The magnetic order is undecided, since the lowest states are too close to rank with confidence.", "Without a U, the gap in r²SCAN of a compound with moments on an open d shell can be several times too narrow."]}, "run_times": {"this_property": ["Our DFT code, r²SCAN single point, 217 runs (spin-polarised): from 20 s (16 atoms, 288 k-points) to 5.7 min (32 atoms, 144 k-points) on 16 vCPUs, summing to 5.5 h.", "Our DFT code, PBEsol+U single point, 4 runs (16 atoms, spin-polarised): from 12 s (30 k-points, light settings) to 22 s (45 k-points) on 4 vCPUs (Intel Xeon), summing to 72 s.", "Our DFT code, PBEsol+U single point, 2 runs (16 atoms, spin-polarised): 42 s (240 k-points) and 42 s (200 k-points) on 16 vCPUs (Intel Xeon).", "Our DFT code, PBEsol+U search for the lowest filling of the orbitals, 2 runs (16 atoms, spin-polarised, light settings): 16 s (15 k-points) and 23 s (12 k-points) on 4 vCPUs (Intel Xeon).", "Our DFT code, PBEsol+U relaxation (16 atoms, 100 k-points, spin-polarised, 13 steps): 47 s on 16 vCPUs (AMD EPYC).", "Our DFT code, PBEsol+U single point with band energies, 2 runs (16 atoms, 200 k-points, spin-polarised): 22 s (bands at 27 k-points) and 69 s (bands at 154 k-points) on 16 vCPUs (Intel Xeon).", "Our DFT code, PBEsol+U DFPT permittivity and Born charges with their ground state (16 atoms, 120 k-points, further k-points of its own for the field's response, spin-polarised): 2.2 min on 16 vCPUs (Intel Xeon).", "phonopy, phonon spectrum and thermal properties from given force constants (16 atoms): 7 s on 4 vCPUs (AMD EPYC).", "phonopy, phonon spectrum and thermal properties from given force constants (16 atoms): 82 s on 1 vCPU (Intel Xeon).", "phonopy, phonon density of states from given force constants (16 atoms): 32 s on 1 vCPU (Intel Xeon).", "phonopy, phonon dispersion from given force constants (16 atoms): 1 s on 1 vCPU (Intel Xeon).", "Together these used 89 vCPU-hours."]}}